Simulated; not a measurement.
{"formula": "Li2SrCu2Sb2", "space_group": "R-3m", "property": "band gap", "method": {"name": "HSE06, without phonons or spin–orbit coupling, but for the values that name the coupling", "program": "dft", "known_error": "In our tests HSE06 closed several narrow gaps, of up to 0.3 eV, and an optical one of 0.75 eV. A zero can also be false where the real crystal has a lower symmetry."}, "values": {"band_gap_eV": 0.0, "band_gap_with_spin_orbit_eV": 0.0}, "structure": {"cell": {"a": 4.466, "c": 25.968}, "sites": [["Li", "6c", 0, 0, 0.1366], ["Sr", "3a", 0, 0, 0], ["Cu", "6c", 0, 0, 0.4247], ["Sb", "6c", 0, 0, 0.2471]], "relaxed_in": "r²SCAN", "starting_structure": "a guess, made by putting other elements into a structure that a learned potential had relaxed, and scaling its cell"}, "ground_state": {"method": "r²SCAN", "program": "dft", "energy_above_hull_meV_per_atom": 7, "band_gap_eV": 0.0, "band_gap_with_spin_orbit_eV": 0.0, "magnetic_order": "none"}, "notes_on_the_results": {"notes": ["The valence and conduction bands overlap, by at least 0.04 eV.", "When HSE06 is made self-consistent with spin–orbit coupling, any gap is still under 0.05 eV."]}, "run_times": {"this_property": ["HSE06 single point with band energies (7 atoms, 108 k-points, bands at 4 k-points): 25 s on 16 vCPUs (Intel Xeon).", "HSE06+SOC single point (7 atoms, 108 k-points): 1.7 min on 16 vCPUs (Intel Xeon).", "Together these used 34 vCPU-minutes."]}}